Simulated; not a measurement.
{"formula": "Cu2GaAlSe2S2", "space_group": "C2", "property": "surface energy and band edges", "of": {"face": "(0 0 1)", "terminations": ["CuGaSe2, with CuAlS2 at 1.93 Å beneath it as cut", "CuAlS2, with CuGaSe2 at 1.93 Å beneath it as cut"]}, "method": {"name": "r²SCAN on a slab, with HSE06 for the band edges that are marked so", "program": "dft", "known_error": "In our tests on ten faces, ionisation energies were on average 0.4 eV off in HSE06 and 0.8 in r²SCAN, and up to 1.1 and 1.7 too low (MgO), and seven faces' affinities 0.3 and 0.4 eV off on average, and up to 0.9 and 1.2; the surface energy is untested."}, "notes": ["The cut breaks 2.4 Al–Se (2.39 Å), 2.4 Cu–S (2.29 Å), 2.4 Cu–Se (2.43 Å) and 2.4 Ga–S (2.32 Å) bonds per nm², for the two new faces together.", "The slab's two sides differ, so its energy and stress are their means, and any pair of numbers is in the order of the terminations.", "The slab is bare and stoichiometric. A learned potential (PET-OMat) chose its cut and starting positions, from which r²SCAN relaxed it, with its middle held. A reconstruction may have been missed.", "The remaining notes are on the crystal's structure and ground state.", "r²SCAN puts Cu's and Ag's filled d levels too high, so such a compound's gap is typically 0.6 to 1.1 eV too narrow, and can close."], "structure": {"cell": {"a": 7.705, "b": 10.788, "c": 5.462, "beta": 135.1}, "sites": [["Cu", "2a", 0, 0, 0], ["Cu", "2b", 0, 0.2795, 0.5], ["Ga", "2a", 0, 0.5131, 0], ["Al", "2b", 0, 0.7711, 0.5], ["Se", "4c", 0.2442, 0.1417, 0.9971], ["S", "4c", 0.249, 0.8897, 0.5072]], "relaxed_in": "r²SCAN", "starting_structure": "a calculated one from the Materials Project", "slab": {"atoms": 40, "thickness_A": 19.3, "surface_cell": {"a": 6.63, "b": 6.63, "gamma": 108.9}}}, "values": {"mean_surface_energy_J_per_m2": 0.5, "ionisation_energy_eV": [5.29, 5.38], "electron_affinity_eV": [3.95, 4.05], "ionisation_energy_hse06_eV": [5.95, 6.05], "electron_affinity_hse06_eV": [3.78, 3.88], "mean_tensile_surface_stress_averaged_over_directions_N_per_m": 0.4, "outer_atoms_move_out_from_slab_middle_A": [{"Se": {"least": 0.06, "greatest": 0.41}, "Cu": -0.59, "Ga": -0.57}, {"S": {"least": -0.05, "greatest": 0.27}, "Al": -0.58, "Cu": -0.48}]}, "ground_state": {"method": "r²SCAN", "program": "dft", "energy_above_hull_meV_per_atom": 30, "magnetic_order": "none"}, "run_times": {"this_property": ["The learned potential PET-OMat, first guess at the structure, which DFT may not use (8 atoms): 7 s on 4 vCPUs (AMD EPYC).", "The learned potential PET-OMat, screening and relaxations of candidate slabs, 3 runs (at most 128 atoms): from 21 s (1 face) to 3.7 min (14 faces) on 16 vCPUs (AMD EPYC), summing to 4.8 min.", "r²SCAN single point, 11 runs (16 k-points, cell with vacuum): from 16 s (24 atoms) to 39 s (40 atoms) on 16 vCPUs (AMD EPYC), summing to 5.2 min.", "r²SCAN single point, 5 runs (24 atoms, cell with vacuum): from 21 s to 28 s (both of those: 6 k-points) on 4 vCPUs (AMD EPYC), summing to 1.9 min.", "r²SCAN single point, 7 runs: from 9 s (8 atoms, 112 k-points) to 56 s (24 atoms, 16 k-points, cell with vacuum) on 4 vCPUs, summing to 3.9 min.", "r²SCAN relaxation in a fixed cell, 4 runs (24 atoms, 9 k-points, cell with vacuum): from 49 s (5 steps) to 80 s (7 steps) on 4 vCPUs, summing to 4.3 min.", "r²SCAN relaxation in a fixed cell, 6 runs (9 k-points, cell with vacuum): from 21 s (24 atoms, 5 steps) to 43 s (40 atoms, 5 steps) on 16 vCPUs (AMD EPYC), summing to 3.4 min.", "r²SCAN single point with band energies, 5 runs (40 atoms, 16 k-points, cell with vacuum): from 53 s to 68 s (both of those: bands at 29 k-points) on 16 vCPUs (AMD EPYC), summing to 5.2 min.", "r²SCAN single point with band energies, 2 runs (8 atoms, bands at 1 k-point): 11 s (48 k-points) and 18 s (112 k-points) on 4 vCPUs (AMD EPYC).", "HSE06 single point with band energies (8 atoms, 112 k-points, bands at 3 k-points): 43 s on 16 vCPUs (Intel Xeon).", "HSE06 single point, 5 runs (24 atoms, cell with vacuum): from 35 s (4 k-points) to 52 s (6 k-points) on 16 vCPUs (AMD EPYC), summing to 3.5 min.", "Together these used 6.8 vCPU-hours.", "These runs were for 5 cuts of its faces together."]}}